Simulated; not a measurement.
{"formula": "HfMo2O8", "space_group": "C2/c", "property": "Seebeck coefficient against doping and temperature", "of": {"carriers": "holes"}, "method": {"name": "Boltzmann equation at a constant relaxation time, on r²SCAN's bands with spin–orbit coupling", "program": "The DFT code and BoltzTraP2 26.3.1"}, "notes": ["BoltzTraP2 interpolated the bands from 146 k-points that symmetry leaves distinct, and misses further points near the edges by about 2 meV.", "Each mass is that of one parabolic band with as many holes and the same conductivity or Seebeck coefficient.", "The values without an axis are for grains of all orientations side by side. In so low a symmetry the axes are the conductivity's principal ones, which are found anew at each doping and temperature.", "While one sign of carrier conducts, the coefficient depends on how the relaxation time changes with energy, and not on its length. The second set of values has scattering in proportion to the density of states, which in doped crystals missed measurements by more, nearly always falling short, and sometimes had the wrong sign.", "Doping only moves the Fermi level in the static crystal's bands, which is crude at 10²¹ per cm³. Phonon drag and polarons are left out, and whether the crystal can be so doped or so heated isn't calculated.", "The remaining notes are on the crystal's structure and ground state.", "In a wide-gap oxide of Ti, V, Nb, Ta, Mo or W, the gap in r²SCAN is typically 0 to 15% below the measured edge of absorption, by our tests."], "caution": "Some of these results are doubtful; see the notes after them.", "values": {"net_doping_per_cm3": [1e+18, 1e+19, 1e+20, 1e+21], "seebeck_coefficient_microvolt_per_K": {"300 K": [726, 528, 332, 152], "600 K": [810, 611, 413, 218], "900 K": [848, 650, 452, 255]}, "seebeck_coefficient_with_scattering_by_density_of_states_microvolt_per_K": {"300 K": [632, 434, 241, 79], "600 K": [748, 549, 352, 165], "900 K": [806, 607, 409, 216]}, "seebeck_coefficient_by_axis_microvolt_per_K": {"best conducting": {"300 K": [717, 519, 323, 143], "600 K": [803, 605, 407, 213], "900 K": [844, 646, 448, 251]}, "second": {"300 K": [727, 529, 333, 152], "600 K": [804, 605, 407, 211], "900 K": [838, 639, 441, 243]}, "third": {"300 K": [750, 552, 356, 174], "600 K": [831, 633, 435, 239], "900 K": [869, 671, 472, 275]}}, "conductivity_over_relaxation_time_1e18_per_ohm_m_s": {"300 K": [0.0073, 0.073, 0.71, 5.9], "600 K": [0.0042, 0.042, 0.42, 3.8], "900 K": [0.003, 0.03, 0.3, 2.8]}, "conductivity_over_relaxation_time_by_axis_1e18_per_ohm_m_s": {"best conducting": {"300 K": [0.011, 0.11, 1.1, 8.4], "600 K": [0.006, 0.06, 0.59, 5.3], "900 K": [0.0041, 0.041, 0.41, 3.8]}, "second": {"300 K": [0.0068, 0.068, 0.66, 5.5], "600 K": [0.0039, 0.039, 0.38, 3.5], "900 K": [0.0027, 0.027, 0.26, 2.5]}, "third": {"300 K": [0.0041, 0.041, 0.4, 3.6], "600 K": [0.0028, 0.028, 0.28, 2.7], "900 K": [0.0022, 0.022, 0.22, 2.1]}}, "fermi_level_below_the_valence_band_top_eV": {"300 K": [-0.15, -0.09, -0.03, 0.04], "600 K": [-0.38, -0.26, -0.14, -0.02], "900 K": [-0.63, -0.45, -0.27, -0.08]}, "conductivity_mass_in_electron_masses": {"300 K": [3.9, 3.9, 4.0, 4.8], "600 K": [6.7, 6.7, 6.7, 7.4], "900 K": [9.4, 9.4, 9.4, 10]}, "seebeck_mass_in_electron_masses": {"300 K": [6.1, 6.1, 6.1, 6.2], "600 K": [5.8, 5.8, 5.8, 5.6], "900 K": [5.2, 5.2, 5.2, 5.1]}, "highest_power_factor_over_relaxation_time_1e10_W_per_m_K2_s": {"300 K": 14, "600 K": 18, "900 K": 18}, "doping_at_that_power_factor_per_cm3": {"300 K": 8e+20, "600 K": 1e+21, "900 K": 1e+21}, "seebeck_coefficient_at_that_power_factor_microvolt_per_K": {"300 K": 172, "600 K": 218, "900 K": 255}, "gap_of_these_bands_eV": 3.32}, "structure": {"cell": {"a": 11.453, "b": 7.882, "c": 7.444, "beta": 122.28}, "sites": [["Hf", "4e", 0, 0.0192, 0.25], ["Mo", "8f", 0.2179, 0.278, 0.7577], ["O", "8f", 0.0931, 0.1127, 0.58], ["O", "8f", 0.1333, 0.4629, 0.6639], ["O", "8f", 0.1451, 0.2034, 0.2873], ["O", "8f", 0.1534, 0.1644, 0.9381]], "relaxed_in": "r²SCAN", "starting_structure": "a calculated one from the Materials Project"}, "ground_state": {"method": "r²SCAN", "program": "dft", "energy_above_hull_meV_per_atom": 0, "magnetic_order": "none"}, "notes_on_the_results": {"notes": ["The bands have a gap of 3.32 eV, against a gap of 3.32 eV without spin–orbit coupling.", "Within 0.3 eV of their top, the valence bands have maxima at a point near k = (0.13, 0, 0.37) (2 valleys), at the zone-boundary point k = (0, 0, 0.5) (one valley, 0.02 eV lower), at the zone-boundary point k = (1, 0, 0) (one valley, 0.02 eV lower), at Γ (one valley, 0.13 eV lower) and further off at other points. Here k is in the reciprocal axes of the conventional cell. Valleys with a barrier of under 15 meV between them count as one.", "The highest power factor is sought among the dopings of 10¹⁷ to 10²¹ per cm³ that give the coefficient the carriers' own sign, and leave the Fermi level within 0.5 eV of the gap. At 600 and 900 K it is still rising at one of those limits."], "on_the_method": {"known_error": "In our only tests with gaps over 1 eV in r²SCAN, on three oxides and TiCoSb, whose gaps reach 2.2 eV, it fell short of all 14 measured coefficients, typically by a third."}}, "run_times": {"this_property": ["r²SCAN+SOC single point with band energies, 2 runs (22 atoms, 36 k-points): 34 s (bands at 46 k-points) and 65 s (bands at 136 k-points) on 16 vCPUs (AMD EPYC).", "BoltzTraP2, band interpolation and Boltzmann transport (22 atoms, 21 bands, 146 irreducible k-points): 5 s on 4 vCPUs (AMD EPYC).", "BoltzTraP2, band interpolation and search for valleys (22 atoms, 21 bands, 146 irreducible k-points): 2 s on 4 vCPUs (AMD EPYC).", "Together these used 27 vCPU-minutes."]}}